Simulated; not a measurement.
{"formula": "Mg3Ag", "space_group": "Pmmn", "property": "relaxed structure and formation energy", "method": {"name": "r²SCAN", "program": "dft", "known_error": "On alloys and other crystals with few anions or none in our tests, it missed measured formation enthalpies by 0.05 eV per atom and volumes by 1.5% on average. Its competing phases and elements may have used any of our builds. Put on one zero, their energies agreed within 0.13 meV per atom in nine of ten, but about one magnetic run in fifty ended in another state."}, "notes": ["A learned potential took the relaxation's first steps, and DFT finished it. No distortion of lower symmetry was looked for, except any that an order of spins or orbitals brings, so the crystal may be unstable against one.", "The hull is built from a list of measured and predicted phases of these elements, in the same method. Most of those were relaxed by a learned potential and then loosely by DFT, which in a few left the potential's cell as it was.", "In our tests the cohesive energies of 22 transition metals missed by 0.4 eV per atom on average, and a compound carries its elements' errors in proportion.", "The states at the Fermi level are averaged over about 0.1 eV.", "A label such as Mg1 counts that element's sites, in the structure's order.", "The formation energy is relative to hcp Mg and fcc Ag."], "structure": {"origin_choice": 2, "cell": {"a": 4.854, "b": 6.095, "c": 5.353}, "sites": [["Mg", "2a", 0.25, 0.25, 0.1428], ["Mg", "4e", 0.25, 0.5004, 0.6676], ["Ag", "2b", 0.25, 0.75, 0.1783]], "relaxed_in": "r²SCAN", "before_relaxation": {"source": "a calculated one from the Open Quantum Materials Database", "space_group": "Pmmn", "origin_choice": 2, "cell": {"a": 4.88, "b": 6.111, "c": 5.326}, "sites": [["Mg", "2a", 0.25, 0.25, 0.1481], ["Mg", "4e", 0.25, 0.5006, 0.6691], ["Ag", "2b", 0.25, 0.75, 0.1764]]}}, "values": {"formation_energy_eV_per_atom": -0.107, "energy_above_hull_meV_per_atom": 24, "cohesive_energy_eV_per_atom": 2.11, "band_gap_eV": 0.0, "states_at_fermi_level_per_eV_per_atom": 0.31, "unenhanced_sommerfeld_coefficient_mJ_per_K2_per_mol_of_atoms": 0.72, "density_g_per_cm3": 3.79, "volume_Å3_per_atom": 19.8, "magnetic_order": "none", "dimensions_of_bonding": 3, "is_polar": false, "nearest_neighbours_Å": {"Mg–Ag": 2.97, "Mg–Mg": 2.97}, "neighbours": {"Mg1": "8 Mg (2 at 2.97, 4 at 3.04 and 2 at 3.20 Å) and 4 Ag (2 at 2.97 and 2 at 3.05 Å) [anticuboctahedron]", "Mg2": "8 Mg at 2.97 to 3.20 Å and 4 Ag (2 at 2.98, 1 at 3.03 and 1 at 3.13 Å) [anticuboctahedron]", "Ag": "12 Mg at 2.97 to 3.13 Å [anticuboctahedron]"}, "lowest_mixture_of_other_formulas": [{"formula": "Mg26Ag7", "space_group": "Fm-3", "share_of_atoms": 0.688, "formation_energy_eV_per_atom": -0.117, "structure_is_from": "the Materials Project"}, {"formula": "Mg2Ag", "space_group": "Fd-3m", "share_of_atoms": 0.312, "formation_energy_eV_per_atom": -0.16, "structure_is_from": "Alexandria"}], "energy_above_that_mixture_meV_per_atom": 24}, "measured": ["Measured on AgMg3 (phase not stated): band gap 0 eV (metallic, no gap)."], "notes_on_the_results": {"notes": ["Another structure of this formula, one built by analogy with a form of Mg₃Au, in space group P-3c1, lies 18 meV per atom below the crystal. That structure has a formation energy of −0.125 eV per atom and 20.7 Å³ per atom, and is listed with 24 atoms in its primitive cell. On its own mesh of k-points, that structure's gap is zero in r²SCAN.", "No moments survive from a start with parallel spins."]}, "run_times": {"relaxation_and_ground_state": ["The learned potential PET-MAD, first guess at the structure, which DFT may not use (8 atoms): 8 s on 4 vCPUs (AMD EPYC).", "r²SCAN single point, 4 runs (8 atoms): from 10 s (72 k-points, spin-polarised) to 18 s (200 k-points, spin-polarised, light settings) on 4 vCPUs (Intel Xeon), summing to 55 s.", "r²SCAN relaxation, 2 runs (8 atoms): 5 s (240 k-points, 6 steps) and 11 s (560 k-points, 4 steps) on 16 vCPUs.", "r²SCAN single point with band energies (8 atoms, 300 k-points, bands at 250 k-points): 4 s on 16 vCPUs (AMD EPYC).", "Together these used 9.5 vCPU-minutes."]}}